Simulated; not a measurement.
{"formula": "C20H12CuN2O4", "space_group": "P2_1/c", "property": "refractive index and optical absorption", "method": {"name": "r²SCAN+rVV10 by independent particles, moved to HSE06's gap, without excitons, local fields, phonons or spin–orbit coupling", "program": "dft", "known_error": "We have no test on magnets, and in our tests on 54 other crystals with direct gaps over 1.2 eV, it missed the refractive index measured below the gap by 3% on average."}, "notes": ["In a magnet one shift for all transitions is crude, and those within an ion's own shell, which colour many such crystals, are missing. Local fields would lower the index and the absorption most for light polarised perpendicular to its layers. In our tests on four layered semiconductors, that index less the one within the layers was 0.2 to 0.6 too high, so a large birefringence may be half the real one, and a small one many times too small or of the wrong sign.", "The onsets share the error of HSE06's gap. In our tests on nine magnetic oxides of copper, HSE06's gap was always wider than the measured one, by 1.4 eV on average.", "Coordinates of k are in the reciprocal axes of the conventional cell.", "The remaining notes are on the crystal's structure and ground state.", "r²SCAN binds monovalent Cu in oxides too weakly against divalent Cu and the metal, by about 0.1 eV for each Cu atom in our test against measurement. So it makes Cu₂O unstable against CuO and Cu, though the real one is stable.", "Without a U, the gap in r²SCAN+rVV10 of a compound with moments on an open d shell can be several times too narrow.", "r²SCAN+rVV10 can choose the wrong magnetic order, or give one to a crystal that really has none."], "caution": "Some of these results are doubtful; see the notes after them.", "values": {"refractive_index_at_long_wavelengths": 1.76, "electronic_permittivity": 3.1, "refractive_index_at_589_nm": 1.81, "refractive_index_at_589_nm_by_polarisation": {"at 44° from c": 1.67, "along b": 1.74, "at 46° from a": 1.99}, "birefringence_at_long_wavelengths": 0.288, "birefringence_at_589_nm": 0.316, "abbe_number": 21, "onset_of_direct_absorption_at_1_per_μm_eV": 3.5, "onset_above_band_gap_eV": 0.0, "onset_of_direct_absorption_at_10_per_μm_eV": 4.64, "direct_absorption_at_589_nm_per_μm": 0, "efficiency_of_an_ideal_solar_cell_0.5_μm_thick_by_direct_absorption_percent": 0.4}, "structure": {"cell": {"a": 5.475, "b": 10.7, "c": 14.631, "beta": 92.49}, "sites": [["N", "4e", 0.0082, 0.1481, 0.917], ["H", "4e", 0.1277, 0.0853, 0.2468], ["H", "4e", 0.3078, 0.2098, 0.9926], ["H", "4e", 0.3351, 0.0355, 0.7472], ["H", "4e", 0.388, 0.5162, 0.6163], ["H", "4e", 0.3798, 0.1072, 0.391], ["H", "4e", 0.4219, 0.1905, 0.6262], ["Cu", "2a", 0, 0, 0], ["C", "4e", 0.1006, 0.744, 0.2254], ["C", "4e", 0.0915, 0.1587, 0.295], ["C", "4e", 0.1456, 0.6625, 0.6586], ["C", "4e", 0.1893, 0.2279, 0.9328], ["C", "4e", 0.2157, 0.6527, 0.3852], ["C", "4e", 0.2314, 0.1713, 0.3743], ["C", "4e", 0.2572, 0.7389, 0.306], ["C", "4e", 0.3511, 0.5838, 0.669], ["C", "4e", 0.4564, 0.6823, 0.8138], ["C", "4e", 0.5044, 0.5948, 0.7454], ["O", "4e", -0.0026, 0.6118, 0.3936], ["O", "4e", 0.3884, 0.6265, 0.4396]], "relaxed_in": "r²SCAN+rVV10", "starting_structure": "a measured one from the Crystallography Open Database"}, "ground_state": {"method": "r²SCAN+rVV10", "program": "dft", "energy_above_hull_meV_per_atom": 228, "magnetic_order": "antiferromagnetic", "kind_of_order_is_decided_in_this_method": false}, "notes_on_the_results": {"notes": ["Every transition is moved up by 1.71 eV, which makes the least direct gap 3.50 eV, as in HSE06. That is also its band gap.", "The transition across r²SCAN+rVV10's least direct gap, at the zone-boundary point k = (0.5, 0.5, 0), is weak: its Kane energy 2|p|²/m is 0.02 eV, as a mean over polarisations. The first transition at that point whose mean Kane energy is 1 eV or more lies 1.15 eV higher.", "Some polarisation reaches 1 per μm at 3.50 eV, but from 3.74 to 4.24 eV none does, and only at 4.62 eV do they all. The first polarisation lies along c and the last at 34° from a, 60° apart. In between, the strongest absorption falls back to 0.00 per μm, at 3.62 eV.", "Up to 10 eV, the mean ε₂, smoothed by 0.1 eV, has peaks of 5.6 at 5.5 eV, 3.8 at 6.2 eV, 3.2 at 6.9 eV and 1.3 at 8.6 eV.", "A weaker band lies below the main absorption, and the onset at 1 per μm may be either's.", "The remaining notes are on the crystal's structure and ground state.", "The magnetic order is undecided, since the lowest states are too close to rank with confidence.", "The gap depends on the order: in r²SCAN+rVV10 and on the same k-points, another state, with a net moment of 1.0 μB per formula unit, has a gap that is 0.14 eV narrower."]}, "run_times": {"this_property": ["HSE06 single point with band energies (78 atoms, 8 k-points, bands at 5 k-points, spin-polarised): 72 s on 32 vCPUs (Intel Xeon).", "r²SCAN+rVV10 single point with independent-particle optics (78 atoms, 48 k-points, 344 bands, k·p interpolation between the k-points, spin-polarised): 2.4 min on 16 vCPUs (AMD EPYC).", "r²SCAN+rVV10 single point with independent-particle optics (78 atoms, 48 k-points, 1 k-point for the optics, 103 empty bands, spin-polarised): 2.5 min on 16 vCPUs (AMD EPYC).", "Together these used 1.9 vCPU-hours."]}}